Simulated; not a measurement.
{"formula": "Mg5Ni4Cu", "space_group": "P4/mmm", "property": "orbital make-up of the electronic states", "method": {"name": "r²SCAN, with Löwdin's projections of the states", "program": "our DFT code", "known_error": "In our tests on 61 crystals, our DFT code and VASP agreed within 0.05 eV on a centre and 1 point on a share nine times in ten, but another choice of orbitals often changes a share by 10 to 60% of itself, and typically moves a centre by 0.1 eV, or by 0.3 for an early metal's d and 0.7 for a metal's p."}, "notes": ["Our DFT code projects the states on free atoms' orbitals, made orthogonal by Löwdin's method, and our own script averages over energy, so counts and shares are approximate.", "A shell's centre is the mean energy of the middle 80% of its filled states, over all its element's atoms, and its marks are the means around their 10% and 90% points. Its count includes its share of the bonds, so a formally empty shell has one too.", "Energies are from the Fermi level, and states are counted down to −12 eV. A shell may have gaps between its marks, so its centre is a mean and needn't be a level. Weight in a distant band can pull a mark far out, and the centre too.", "Densities of states are of both spins, and are converged to about 5%, except beside narrow peaks and in dips. Those at the Fermi level are averaged over about 0.1 eV, so beside a steep edge they take in its tail."], "caution": "Some of these results are doubtful; see the notes after them.", "values": {"filled_shells": {"Ni 3d": {"electrons_per_atom": 9.1, "centre_eV": -1.63, "lower_mark_eV": -2.6, "upper_mark_eV": -0.9}, "Cu 3d": {"electrons_per_atom": 9.9, "centre_eV": -3.16, "lower_mark_eV": -3.8, "upper_mark_eV": -2.5}}, "states_at_the_fermi_level_per_eV_per_atom": 0.36, "mean_states_per_eV_per_atom_in_ranges_from_the_fermi_level": {"−1.5 to 0 eV": 1.38, "−0.3 to 0 eV": 0.39, "0 to 0.3 eV": 0.39, "0 to 1.5 eV": 0.35}, "shares_at_the_fermi_level_percent": {"Ni 3d": 44, "Cu 3d": 2, "the rest": 54}, "states_at_the_fermi_level_per_eV_per_atom_of_its_element": {"Ni 3d": 0.4, "Cu 3d": 0.064}}, "structure": {"cell": {"a": 2.999, "c": 15.557}, "sites": [["Mg", "1a", 0, 0, 0], ["Mg", "2g", 0, 0, 0.196], ["Mg", "2g", 0, 0, 0.3932], ["Ni", "2h", 0.5, 0.5, 0.0974], ["Ni", "2h", 0.5, 0.5, 0.2934], ["Cu", "1d", 0.5, 0.5, 0.5]], "relaxed_in": "r²SCAN", "starting_structure": "a calculated one from the Alexandria database"}, "ground_state": {"method": "r²SCAN", "program": "our DFT code", "energy_above_hull_meV_per_atom": 60, "magnetic_order": "antiferromagnetic", "kind_of_order_is_decided_in_this_method": false}, "notes_on_the_results": {"notes": ["Within 1.5 eV of the Fermi level the density of states, per eV and atom and averaged over about 0.1 eV, is highest (3.56) at −1.35 eV. It stays above half of that from −1.68 to −1.02 eV, which reaches beyond those 1.5 eV. Within 1.5 eV of the Fermi level it is lowest (0.26) at the upper end of that range.", "The rest of the states lies in shells that aren't named, such as most elements' outer s, or in no orbital, as between the atoms. At the Fermi level it is so large that the named shells are a poor description. Most metals' empty p shells aren't projected on, so their neighbours' counts and shares take in part of that weight.", "The remaining notes are on the crystal's structure and ground state.", "The magnetic order is undecided, since the lowest states are too close to rank with confidence. DFT often gives a metal weak moments that the real one lacks, so this one's may not be real."]}, "run_times": {"this_property": ["Our DFT code, r²SCAN single point with density of states (20 atoms, 432 k-points, 1,452-point k-mesh for the density of states, spin-polarised): 2.1 min on 16 vCPUs (AMD EPYC)."]}}